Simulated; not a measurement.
{"formula": "ScTiN2", "space_group": "P4/mmm", "property": "relaxed structure and formation energy", "method": {"name": "r²SCAN", "program": "dft", "known_error": "On compounds other than oxides and halides in our tests, it missed measured formation enthalpies by 0.06 eV per atom and volumes by 1.6% on average. Its competing phases and elements may have used any of our builds. Put on one zero, their energies agreed within 0.13 meV per atom in nine of ten, but about one magnetic run in fifty ended in another state."}, "notes": ["A learned potential took the relaxation's first steps, and DFT finished it. No distortion of lower symmetry was looked for, except any that an order of spins or orbitals brings, so the crystal may be unstable against one.", "The hull is built from a list of measured and predicted phases of these elements, in the same method. Most of those were relaxed by a learned potential and then loosely by DFT, which in a few left the potential's cell as it was.", "In our tests the cohesive energies of 22 transition metals missed by 0.4 eV per atom on average, and a compound carries its elements' errors in proportion.", "The states at the Fermi level are averaged over about 0.1 eV.", "A label such as N1 counts that element's sites, in the structure's order.", "The formation energy is relative to hcp Sc (ferromagnetic in r²SCAN, unlike the real metal; the moments lower that metal by about 40 meV per Sc atom), ω-Ti (lower in r²SCAN than its usual form) and N₂ molecules."], "values": {"formation_energy_eV_per_atom": -2.028, "energy_above_hull_meV_per_atom": 37, "cohesive_energy_eV_per_atom": 6.6, "band_gap_eV": 0.0, "states_at_fermi_level_per_eV_per_atom": 0.28, "unenhanced_sommerfeld_coefficient_mJ_per_K2_per_mol_of_atoms": 0.66, "density_g_per_cm3": 4.85, "volume_Å3_per_atom": 10.33, "magnetic_order": "none", "dimensions_of_bonding": 3, "is_polar": false, "nearest_neighbours_Å": {"Sc–N": 2.17, "Ti–N": 2.17}, "neighbours": {"Sc": "6 N (2 at 2.17 and 4 at 2.18 Å), 8 Ti at 3.08 Å and 4 Sc at 3.08 Å [ScN₆ octahedron]", "Ti": "6 N (2 at 2.17 and 4 at 2.18 Å), 8 Sc at 3.08 Å and 4 Ti at 3.08 Å [TiN₆ octahedron]", "N1": "2 Sc at 2.17 Å and 4 Ti at 2.18 Å", "N2": "2 Ti at 2.17 Å and 4 Sc at 2.18 Å"}, "lowest_mixture_of_other_formulas": [{"formula": "Sc5TiN6", "space_group": "C2/m", "share_of_atoms": 0.6, "formation_energy_eV_per_atom": -2.145, "structure_is_from": "Alexandria"}, {"formula": "TiN", "space_group": "Fm-3m", "share_of_atoms": 0.4, "formation_energy_eV_per_atom": -1.943, "structure_is_from": "the Materials Project"}], "energy_above_that_mixture_meV_per_atom": 36}, "structure": {"cell": {"a": 3.084, "c": 4.347}, "sites": [["Sc", "1a", 0, 0, 0], ["Ti", "1d", 0.5, 0.5, 0.5], ["N", "1b", 0, 0, 0.5], ["N", "1c", 0.5, 0.5, 0]], "relaxed_in": "r²SCAN", "before_relaxation": {"source": "a calculated one from the Open Quantum Materials Database", "space_group": "P4/mmm", "cell": {"a": 3.085, "c": 4.344}, "sites": [["Sc", "1a", 0, 0, 0], ["Ti", "1d", 0.5, 0.5, 0.5], ["N", "1b", 0, 0, 0.5], ["N", "1c", 0.5, 0.5, 0]]}}, "notes_on_the_results": {"notes": ["Through its 6 N, Sc shares edges with 4 Sc and 8 Ti, and corners with 6 Sc (Sc–N–Sc 180°). Through its 6 N, Ti shares edges with 8 Sc and 4 Ti, and corners with 6 Ti (Ti–N–Ti 180°).", "The crystal lies 37 meV per atom above another structure of this formula, one from Alexandria in space group R-3m. That structure has a formation energy of −2.065 eV per atom and 10.3 Å³ per atom, and is listed with 4 atoms in its primitive cell. On its own mesh of k-points, that structure's gap is zero in r²SCAN.", "No lower state came from starting with parallel spins. The first, coarse run had moments, which died in the relaxation."]}, "run_times": {"relaxation_and_ground_state": ["The learned potential PET-MAD, first guess at the structure, which DFT may not use (4 atoms): 12 s on 4 vCPUs (Intel Xeon).", "r²SCAN single point, 4 runs (4 atoms): from 6 s (720 k-points, light settings) to 9 s (720 k-points, spin-polarised, light settings) on 4 vCPUs (AMD EPYC), summing to 31 s.", "r²SCAN relaxation, 2 runs (4 atoms, 864 k-points, spin-polarised): 13 s (4 steps) and 16 s (5 steps) on 4 vCPUs (AMD EPYC).", "r²SCAN relaxation (4 atoms, 4,950 k-points, 5 steps): 10 s on 16 vCPUs (AMD EPYC).", "r²SCAN single point with band energies (4 atoms, 972 k-points, bands at 442 k-points): 9 s on 4 vCPUs (AMD EPYC).", "Together these used 8.1 vCPU-minutes."]}}